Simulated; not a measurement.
{"kind": "the pinning of a ferroelectric domain wall by a point defect", "material": "AlN", "phase": "wurtzite (P6₃mc), whose non-polar parent has flat hexagonal layers. That phase is assumed, and needn't be the stable one, nor switch in practice", "condition": "on its own relaxed lattice", "wall": "180° wall on (10-10), the zigzag inversion boundary IDB*", "defect": "Zn in place of Al, with a charge of −1", "site": "at (0.333, 0.667, 0) of the non-polar parent's cell", "method": "Plane-wave PAW DFT at 0 K, with no applied field and no zero-point energy, in our DFT code, whose builds are named with the runs below. The main method is r²SCAN+rVV10, on whose forces the structures were relaxed. The periodic cell has 216 sites and two walls, and is 24 Å long. Its vectors are held at the clean cell's, midway through a step. The defect repeats every 9.3 Å along the wall, one to 93 Å², and every energy is for that area. A uniform background balances its charge, with no correction. Its images make a charged sheet, whose field can attract a wall that is more polarisable than a domain. One wall was put at 4 places, 2.7 Å apart. At each, the defect began on its own site, wherever the switching had carried that, and its diffusion wasn't searched. Deep in a domain the defect lies 7.2 Å or more from either wall. Each time DFT relaxed it, the learned potential PET-MAD then relaxed 11 shaken copies, and DFT tried the lowest other forms that it found, and those from the wall's other places, if any. A wall's stated distance leaves out any slide or lean of under a fifth of a step. At its lowest place, the host's moves and any empty site count from a clean cell whose wall lies only about there, which can shift them by 0.1 Å or more. A climbing elastic band joins each place to the next. It began on the clean wall's path, and on another too where PET-MAD found a lower one from other orders of the moving rows. The wall was held flat, so that all the rows of atoms in one plane reverse together, and PET-MAD proposed the band's steps. A wall that moves row by row meets lower barriers. The values in r²SCAN, PBEsol, LDA and HSE06 are single points on the main method's structures, stretched to each one's own lattice, which tend to agree better than separate relaxations would. Our DFT code's energies are on a shifted 2×2×1 k-mesh, at a cutoff of 540 eV (510 in HSE06). Its search for lower electronic states was on for each of those points, which were closed shells, without spin.", "numerical_checks": "For 55 cases in AlN, GaN and ZnO, a cell of 1.5 or 2 times the area, with longer columns, changed 54 bindings by 0.012 eV on average (7% of their mean size, and 0.15 eV at most, though some under 0.04 eV rose by half or more), and one by 0.22 eV, or 46% (GaN's N vacancy with a charge of +3, which took another form in the wider cell). But the barrier through the defect, less the clean wall's, fell in 46 of the 47 that have one, on average by about 100% of its mean size, and in nine enough to change its sign. For three defects in PbTiO₃, at 2.25 times the area, those two changes were 27% and 87%. For six at HfO₂'s Pbca wall, at twice the area, they were 7% and 104%, and for a charged vacancy the second changed sign. At another of HfO₂'s (010) walls three bindings fell by 8 to 38%, most for a charged vacancy that had held the wall partway through a step. So barriers, and such bindings, hold only for the cell that is named. Other walls of fluorites, and the niobates, hadn't been compared so. In 16 cases VASP's bindings on the same structures differed by 4% on average. Three times as many shaken copies changed none of 15 defects in AlN, HfO₂ and PbTiO₃ by over 1 meV, but shakes can miss a lower form altogether. Only fluorites can have had such starts, and the method says if they did. ", "series": ["The 180° wall on (10-10), the zigzag inversion boundary IDB*, in AlN, on its own relaxed lattice, with a defect at (0.333, 0.667, 0) of the non-polar parent's cell, in a supercell of 216 sites, changing the defect", "The 180° wall on (10-10), the zigzag inversion boundary IDB*, in AlN, with Zn in place of Al, with a charge of −1, at (0.333, 0.667, 0) of the non-polar parent's cell, changing the cell's width"], "lab_check": "No measured barrier or binding energy was found, nor any directly measured wall energy, so those are unchecked. The main method met five of six marks on walls' structure and gap, which were set beforehand. At GaN's (10-10) wall one domain's Ga layers lie 7.5 pm along c from the other's N layers, against a measured 8 ± 1 (7% less), and the wall expands by 4.7 pm, against 0 ± 4, which is the miss (1.7% of the planes' spacing; Labat et al., doi:10.1021/acsnano.5b03857). That plane is lower than (11-20), as is seen. The gap there is unchanged within 0.4%, where luminescence suggests a fall of 0.55% (arXiv:1607.04036). That met its mark only barely, so small changes of a gap shouldn't be trusted. In GaN with 31% Sc, the steps between facing columns are 2% larger for the metals, and 15% smaller for N, than those imaged in a film that its authors modelled at that share (arXiv:2312.08645).", "frame": "The wall lies in the xy plane, with the domain A above it and B below, and a step moves it upwards, so that B grows. From the non-polar parent, A's cations are shifted against its anions towards +x, and B's towards −x, and at a 90° wall both towards +z as well. A row is a line of atoms along x.", "meanings": "The binding energy is how far the lowest of the wall's places lies below the defect deep in the domain that it prefers. It's about zero or negative for a defect that repels the wall. The highest climb is the largest rise from any place to a later one as the wall passes, where steps beyond those calculated are taken to have the clean barrier.", "binding_energy_eV": {"r²SCAN+rVV10": 0.049, "r²SCAN": 0.047, "PBEsol": 0.052, "LDA": 0.05, "HSE06": 0.053}, "energy_deep_in_B_less_that_deep_in_A_eV": {"r²SCAN+rVV10": 0.0, "r²SCAN": 0.0, "PBEsol": 0.0, "LDA": 0.0, "HSE06": 0.0}, "clean_wall's_barrier_eV": {"r²SCAN+rVV10": 3.109, "r²SCAN": 3.11, "PBEsol": 2.868, "LDA": 2.976, "HSE06": 3.071}, "barrier_of_the_step_through_the_defect_upwards_and_downwards_eV": {"r²SCAN+rVV10": [3.249, 3.018], "r²SCAN": [3.256, 3.029], "PBEsol": [3.001, 2.783], "LDA": [3.094, 2.876], "HSE06": [3.23, 3.004]}, "highest_climb_to_pass_the_defect_upwards_and_downwards_eV": {"r²SCAN+rVV10": [3.249, 3.258], "r²SCAN": [3.256, 3.258], "PBEsol": [3.001, 3.014], "LDA": [3.094, 3.113], "HSE06": [3.23, 3.224]}, "agreement": "The methods agree on the sign of the defect's binding energy to the wall, and span 11% of the largest value. The methods agree on the sign of the barrier of the step through the defect, as the mean of its two directions, less the clean wall's, and span 80% of the largest value. The methods agree on the sign of the highest climb to pass the defect, in the harder direction, less the clean wall's barrier, and span 14% of the largest value.", "as_the_wall_passes": {"states": ["defect deep in A", "wall 3.6 Å below the defect", "top of band 1", "wall 0.9 Å below the defect", "top of band 2", "wall 1.8 Å above the defect", "top of band 3", "wall 4.5 Å above the defect", "defect deep in B"], "energies_eV": {"r²SCAN+rVV10": [0.0, -0.033, 3.209, -0.049, 3.2, 0.181, 3.126, 0.015, 0.0], "r²SCAN": [0.0, -0.034, 3.21, -0.047, 3.209, 0.18, 3.127, 0.015, 0.0], "PBEsol": [0.0, -0.027, 2.961, -0.053, 2.948, 0.166, 2.885, 0.013, 0.0], "LDA": [0.0, -0.027, 3.063, -0.05, 3.044, 0.168, 2.993, 0.014, 0.0], "HSE06": [0.0, -0.032, 3.171, -0.053, 3.176, 0.173, 3.089, 0.014, 0.0]}}, "in_r²SCAN+rVV10": {"clean_wall_energy_mJ_per_m2": 257, "single_domain": {"lattice_Å": {"a": 3.104, "c": 4.973}, "change_of_polarisation_as_the_wall_passes_by_Berry_phases_µC_per_cm2": 269.7}, "deep_in_A": {"Zn in place of Al": {"distances_to_the_nearest_counter_ions_Å": [2.01, 2.01, 2.02, 2.02, 3.11], "Bader_charge": 1.09}, "furthest_move_of_a_host_atom": "N, by 0.14 Å"}, "deep_in_B": {"Zn in place of Al": {"distances_to_the_nearest_counter_ions_Å": [2.01, 2.01, 2.02, 2.02, 3.11], "Bader_charge": 1.09}, "furthest_move_of_a_host_atom": "N, by 0.14 Å"}, "at_the_lowest_of_the_wall's_places": {"Zn in place of Al": {"distances_to_the_nearest_counter_ions_Å": [1.98, 1.98, 2.01, 2.12, 3.05], "Bader_charge": 1.09}, "furthest_move_of_a_host_atom": "N, by 0.17 Å"}}, "from_the_last_filled_level_to_the_first_empty_one_on_the_k-mesh_deep_in_A_deep_in_B_and_at_the_lowest_place_eV": {"about": "The charged sheet bends the bands across this cell, which can narrow these by 1 eV or more, and in a squat cell its images can widen them. So they're neither the crystal's gap nor a lone defect's level.", "r²SCAN+rVV10": [4.73, 4.73, 4.63], "HSE06": [5.55, 5.55, 5.43], "with_the_walls_and_no_defect": {"r²SCAN+rVV10": 5.5, "HSE06": 6.26}}, "structure_in_r²SCAN+rVV10": {"about": "The atoms within 3.9 Å of the defect at the lowest of the wall's places, in Å from it.", "atoms": ["Zn 0.000 0.000 0.000", "N -0.593 -1.647 0.916", "N -0.593 1.647 0.916", "N -0.033 0.000 -2.011", "N 2.119 0.000 -0.066", "Al 1.839 0.000 -1.892", "Al -2.441 -1.554 0.849", "Al -2.441 1.554 0.849", "N -3.051 0.000 -0.002", "Al 0.040 -1.558 2.642", "Al 0.040 1.558 2.642", "Al 2.537 -1.545 0.830", "Al 2.537 1.545 0.830", "Al 0.029 3.099 -0.010", "Al 0.029 -3.099 -0.010", "Al -0.640 1.549 -2.765", "Al -0.640 -1.549 -2.765", "N -0.545 0.000 3.550", "N 1.942 -1.552 2.644", "N 1.942 1.553 2.644", "Al -3.108 0.000 -1.877", "N -0.066 3.105 -1.900", "N -0.066 -3.105 -1.900", "N 1.955 -3.106 -0.025", "N 1.955 3.106 -0.025"]}, "run_times": ["r²SCAN+rVV10 relaxation of the unit cell in our DFT code, with starts or steps proposed by the learned potential PET-MAD, and its Berry phases (4 atoms): 26 s on 8 vCPUs (AMD EPYC).", "r²SCAN+rVV10 relaxations and elastic bands of a clean wall in our DFT code, with starts or steps proposed by the learned potential PET-MAD (36 atoms): 259 s on 8 vCPUs (AMD EPYC).", "r²SCAN+rVV10 single points in our DFT code, with a search for lower electronic states, 2 runs (36 to 216 atoms): 39 to 346 s each on 8 vCPUs (AMD EPYC).", "r²SCAN+rVV10 relaxations and elastic bands of the clean wall in the defect's cell, in our DFT code, with starts or steps proposed by the learned potential PET-MAD (216 atoms): 1,138 s on 16 vCPUs (AMD EPYC).", "r²SCAN+rVV10 relaxations of the defect with the wall at one place, in our DFT code, with starts or steps proposed by the learned potential PET-MAD, 6 runs (216 atoms): 100 to 122 s each on 16 vCPUs (AMD EPYC, Intel Xeon).", "r²SCAN+rVV10 relaxations in our DFT code, where the defect's forms at the wall's places differed, from each other's: 5 s on 16 vCPUs (AMD EPYC).", "r²SCAN+rVV10 elastic bands of one step of the wall, in our DFT code, with starts or steps proposed by the learned potential PET-MAD, 3 runs (216 atoms): 671 to 978 s each on 16 vCPUs (AMD EPYC).", "r²SCAN relaxation of the unit cell in our DFT code, with starts or steps proposed by the learned potential PET-MAD, and its Berry phases (4 atoms): 22 s on 8 vCPUs (AMD EPYC).", "r²SCAN single points in our DFT code, with a search for lower electronic states (216 atoms): 166 s on 8 vCPUs (AMD EPYC).", "PBEsol relaxation of the unit cell in our DFT code, with starts or steps proposed by the learned potential PET-MAD, and its Berry phases (4 atoms): 20 s on 8 vCPUs (AMD EPYC).", "PBEsol single points in our DFT code, with a search for lower electronic states (216 atoms): 149 s on 8 vCPUs (AMD EPYC).", "LDA relaxation of the unit cell in our DFT code, with starts or steps proposed by the learned potential PET-MAD, and its Berry phases (4 atoms): 17 s on 8 vCPUs (AMD EPYC).", "LDA single points in our DFT code, with a search for lower electronic states (216 atoms): 111 s on 8 vCPUs (AMD EPYC).", "HSE06 relaxation of the unit cell in our DFT code, with starts or steps proposed by the learned potential PET-MAD (4 atoms): 19 s on 8 vCPUs (AMD EPYC).", "HSE06 single points in our DFT code, with a search for lower electronic states, 2 runs (216 atoms): 57 to 90 s each on one H200.", "r²SCAN+rVV10 single points in our DFT code, with a search for lower electronic states (216 atoms): 259 s on 16 vCPUs (AMD EPYC).", "r²SCAN single points in our DFT code, with a search for lower electronic states (216 atoms): 302 s on 16 vCPUs (AMD EPYC).", "PBEsol single points in our DFT code, with a search for lower electronic states (216 atoms): 177 s on 16 vCPUs (AMD EPYC).", "LDA single points in our DFT code, with a search for lower electronic states (216 atoms): 197 s on 16 vCPUs (AMD EPYC)."]}